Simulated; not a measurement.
{"formula": "BaSe2O5", "space_group": "C2/c", "property": "effective masses", "method": {"name": "r²SCAN+rVV10 without spin–orbit coupling or phonons, as the bare bands' conductivity masses, averaged over each edge's carriers at 300 K", "program": "The DFT code and BoltzTraP2 26.3.1", "known_error": "In our tests against HSE06 with spin–orbit coupling, r²SCAN's mean masses were 8% off for the electrons of 12 semiconductors and 13% off for the holes of nine, which were mostly too light."}, "notes": ["The layers lie in the bc plane.", "A carrier's mass is the harmonic mean over directions.", "The distance to the next band is the least at one k-point, among the states within 0.1 eV of the edge.", "Coordinates of k are in the reciprocal axes of the conventional cell.", "The remaining notes are on the crystal's structure and ground state.", "The gap in r²SCAN+rVV10 is typically 20 to 30% too narrow, by our tests."], "caution": "The crystal's structure or ground state is in some doubt; see the notes after the results.", "structure": {"cell": {"a": 15.068, "b": 4.818, "c": 9.208, "beta": 129.17}, "sites": [["Ba", "4a", 0, 0, 0], ["Se", "8f", 0.1468, 0.4893, 0.3687], ["O", "4e", 0, 0.635, 0.25], ["O", "8f", 0.1279, 0.1516, 0.386], ["O", "8f", 0.1386, 0.5026, 0.1802]], "relaxed_in": "r²SCAN+rVV10", "starting_structure": "a calculated one from the Open Quantum Materials Database"}, "values": {"electron_mass_mₑ": 1.2, "electron_masses_by_direction_mₑ": {"at 3° from the normal to the bc plane": 0.64, "along b": 1.2, "at 3° from c": 7.6}, "electron_mass_within_layers_mₑ": 2.0, "electron_density_of_states_mass_mₑ": 2.6, "effective_density_of_conduction_states_at_300_K_per_cm3": 1.1e+20, "conduction_bottom_at": "near k = (0, 0.3, 0)", "distance_to_the_next_conduction_band_eV": 0.56, "hole_mass_mₑ": 1.5, "hole_masses_by_direction_mₑ": {"at 3° from the normal to the bc plane": 0.68, "along b": 2.7, "at 3° from c": 7.8}, "hole_mass_within_layers_mₑ": 3.9, "hole_density_of_states_mass_mₑ": 3.2, "effective_density_of_valence_states_at_300_K_per_cm3": 1.4e+20, "valence_top_at": "near k = (0, 0.58, 0)", "distance_to_the_next_valence_band_eV": 0.38}, "ground_state": {"method": "r²SCAN+rVV10", "program": "dft", "energy_above_hull_meV_per_atom": 50, "magnetic_order": "none"}, "notes_on_the_results": {"notes": ["The remaining notes are on the crystal's structure and ground state.", "The crystal lies 50 meV per atom above another structure of this formula, one from the Materials Project in space group P2_1/c."]}, "run_times": {"this_property": ["r²SCAN+rVV10 single point with band energies, 5 runs (16 atoms, 45 k-points): from 5 s (bands at 64 k-points) to 17 s (bands at 320 k-points) on 16 vCPUs (AMD EPYC), summing to 66 s.", "r²SCAN+rVV10 single point with band energies (16 atoms, 45 k-points, bands at 1 k-point): 11 s on 4 vCPUs (AMD EPYC).", "BoltzTraP2, band interpolation and Boltzmann transport (16 atoms, 4 bands, 574 irreducible k-points): 7 s on 4 vCPUs (AMD EPYC).", "Together these used 19 vCPU-minutes."]}}